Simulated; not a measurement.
{"film": "amorphous SiOₓ with x = 1.5", "guest": "Pd", "charge": "0", "method": "Plane-wave PAW DFT in our DFT code, at Γ, in fixed periodic cells with one added atom of the guest. Many starts were proposed by a learned potential, and r²SCAN found every structure here, with a cutoff of 330 eV, coarse grids and a held total spin. Energies are single points at those structures, with a free spin and the program's search for lower electronic states, in r²SCAN, r²SCAN+rVV10 and PBEsol at 570 eV, and in HSE06 and DD-PBE0 at 510 eV. (The cutoffs are smooth, and the program's warnings quote their upper ends, 10% higher.) Another method may prefer another site, spin or path than r²SCAN's. DD-PBE0 is PBE0 with 1/ε∞ of exact exchange, here 0.39. A full shell with a wide gap was tested for a magnetic state only in r²SCAN. There is no spin–orbit coupling, and no thermal or zero-point term. A cell's highest filled and lowest empty Kohn–Sham levels are given where they lie at the guest, shifted for its images, which can put them outside the gap.", "cells": "The film is modelled by 5 periodic cells, with no surface, which were chosen from 12 for a low energy and a wide gap. Each was built from chosen groups, with no dangling bond, by Wooten, Winer and Weaire's bond switching on our own rough springs, at a chosen 2.2 g/cm³, so its chemistry is assumed, and a deposited film has more defects. The learned potential PET-MAD-S 1.6 then relaxed each, with or without a brief anneal, and kept whichever of 60 or more local disturbances lowered it, and r²SCAN+rVV10 relaxed it to zero stress. This record uses 2 of them.", "check_against_measurements": "This film and charge haven't been checked. In the method's main check, which it missed, singly charged ions' barriers in SiO₂ and As₂Se₃ were about a quarter too low. Six looser comparisons were from 56% too low to 31% too high, and four disputed or doubtful measurements were missed by factors of 2 to 9.", "known_errors": "Cells' barriers scatter by a median 21% of their mean. A missed chain leaves a barrier too high, and a missed site too low. Searched twice as hard from another seed, 11 barriers under 2.8 eV moved by a mean of 7% (37% at worst). Higher ones are usually too high: 11 moved by a mean of 12% (39% at worst), mostly downwards. The RPA, at r²SCAN's structures, differed from 113 full shells' barriers by a mean of 4%, and VASP's r²SCAN from 14 barriers by 1%. In cells four times as large, 9 barriers at charge +1 moved by a mean of 1.4%, and 3 other saddles weren't found again. Real films have rarer and deeper traps, and other defects, than a few small cells do.", "film_alone": {"atoms_in_a_cell": {"Si": 44, "O": 66}, "density_g_per_cm3": 2.22, "r²SCAN_permittivity_at_Γ_as_a_median_of_three_cells": {"static": 4.45, "optical": 2.58}, "gap_at_Γ_eV": {"r²SCAN": 3.25, "r²SCAN+rVV10": 3.2, "PBEsol": 2.83, "HSE06": 4.02, "DD-PBE0": 5.84}}, "definitions": "A cell's barrier is the highest top on the lowest chain of hops found that takes the guest from its lowest site to a site at least 10 Å away, and counts from the lowest site. The search, in r²SCAN, pulled the guest from the low sites in many directions, ran elastic bands between some of them, converged the saddles that mattered, and relaxed to both sides of each. The other methods were run only at the first site and r²SCAN's one or two highest tops, so they can miss their own highest. It's that atom's own barrier, with no field and no other defect. The charge is the whole cell's, and the barrier has no correction for its images. The film's strain energy is that of its atoms as they stand, with the guest taken away, over the untouched film. Its lasting change compares the last site with the first, each emptied and relaxed. Two of the film's atoms count as bonded up to 0.33 Å over their covalent radii's sum, unless both are Si, Ge, B or P and they share two or more N, O or C neighbours. A bond is listed as broken or made only if their distance also changes by over 0.5 Å, and a metal's contacts with metals, Si or Ge aren't listed.", "this_charge's_mean_energy_over_the_stablest_at_mid-gap_eV": {"r²SCAN": 0.0, "HSE06": 0.0}, "mean_barrier_eV": {"r²SCAN": 1.72, "r²SCAN+rVV10": 1.71, "PBEsol": 1.76, "HSE06": 1.62, "DD-PBE0": 1.57}, "methods_spread_percent_of_r²SCAN's": 11, "methods_agree_on_the_cells'_order": true, "rates": {"about": "log₁₀ of the rate a second of such a move, from each method's mean barrier, with an assumed prefactor of 10¹³ a second, no field, and the film and the charge unchanged. An error of 0.2 eV is 1.5 powers of ten at 400 °C.", "100 °C": {"r²SCAN": -10.2, "r²SCAN+rVV10": -10.1, "PBEsol": -10.8, "HSE06": -8.9, "DD-PBE0": -8.2, "r²SCAN's_slowest_and_fastest_cells": [-11.3, -9.1]}, "400 °C": {"r²SCAN": 0.1, "r²SCAN+rVV10": 0.2, "PBEsol": -0.2, "HSE06": 0.9, "DD-PBE0": 1.2, "r²SCAN's_slowest_and_fastest_cells": [-0.5, 0.7]}}, "by_cell": {"cell 1": {"search": "242 pulls and 15 bands met 107 sites and 26 converged saddles, in 10,698 force calls, of which the last 3,919 gained little or nothing.", "barrier_eV": {"r²SCAN": 1.64, "r²SCAN+rVV10": 1.63, "PBEsol": 1.63, "HSE06": 1.56, "DD-PBE0": 1.53, "r²SCAN in VASP 6.6.1": 1.63}, "r²SCAN": {"lowest_site": {"film's_bonds_changed": {"broken": {"Si–Si": 2, "Si–O": 1}, "made": {"Si–O": 1}}, "neighbours_Å": "Si 2.21, Si 2.23, O 2.48", "cell's_moment_μB": 0, "highest_filled_level": {"over_the_film's_valence_edge_eV": 0.6, "share_on_the_guest": 0.49}, "film's_strain_energy_eV": 1.61, "atoms_within_3.6_Å_of_the_guest_xyz": "Si -0.41 0.92 -1.96; Si -1.90 -1.04 -0.49; O 1.81 -1.19 1.21; O -1.83 -1.64 1.04; O 0.44 0.34 2.79; O 1.07 0.98 -2.73; O -1.07 2.41 -1.90; Si 1.74 -0.62 2.74; O -2.02 2.53 0.67; O 1.69 -1.61 -2.37; O -1.36 0.14 -3.07; O -3.48 -0.52 -0.65"}, "highest_top": {"distance_from_the_lowest_site_Å": 10.4, "film's_bonds_changed_since_then": {"made": {"Si–Si": 1}}, "neighbours_Å": "O 2.21, O 2.39, O 2.65, Si 2.76", "cell's_moment_μB": 0, "highest_filled_level": {"over_the_film's_valence_edge_eV": 1.1, "share_on_the_guest": 0.81}, "film's_strain_energy_eV": 0.24, "atoms_within_3.6_Å_of_the_guest_xyz": "O 0.74 1.25 -1.67; O -0.83 -2.13 0.72; O 0.45 -0.83 2.47; Si 1.95 -0.65 1.84; Si 1.22 -0.04 -2.63; Si 1.73 2.32 -0.81; O 2.20 -1.08 -1.84; O 2.41 -1.76 0.71; Si -0.80 -1.84 2.34; Si 2.59 1.48 1.22; O -1.90 2.75 -0.13; O -0.64 2.54 2.24; Si -1.60 -3.19 -0.24"}, "hops": [{"top_eV": 1.24, "neighbours_at_the_top_Å": "Si 2.22, O 2.28, Si 2.45, Si 2.58", "next_site_eV": 0.77, "neighbours_there_Å": "Si 2.36, Si 2.37, O 2.50, Si 2.65, Si 2.86, Si 3.08", "guest_moves_Å": 2.6, "film's_largest_move_Å": 1.4, "lesser_sites_passed": 1}, {"top_eV": 1.28, "neighbours_at_the_top_Å": "Si 2.37, Si 2.38, O 2.41, O 2.42, Si 2.54, O 2.60", "next_site_eV": 0.58, "neighbours_there_Å": "Si 2.24, Si 2.41, O 2.64, Si 2.99", "guest_moves_Å": 4.2, "film's_largest_move_Å": 1.4, "lesser_sites_passed": 1}, {"top_eV": 1.06, "top_is": "the highest point of a pull or a band, as no saddle converged", "neighbours_at_the_top_Å": "Si 2.18, O 2.25, Si 2.25", "next_site_eV": 0.5, "neighbours_there_Å": "Si 2.28, Si 2.32, Si 2.35, Si 2.35, Si 2.40", "guest_moves_Å": 2.0, "film's_largest_move_Å": 1.2, "lesser_sites_passed": 1}, {"top_eV": 1.35, "neighbours_at_the_top_Å": "Si 2.19, Si 2.23, O 2.49, Si 2.61, O 2.63, Si 2.81, Si 2.86", "next_site_eV": 0.93, "neighbours_there_Å": "Si 2.20, Si 2.23, O 2.28", "guest_moves_Å": 3.1, "film's_largest_move_Å": 1.2, "lesser_sites_passed": 2}, {"top_eV": 1.59, "neighbours_at_the_top_Å": "O 2.31, O 2.46, O 2.53, Si 2.64, Si 3.06, Si 3.06", "next_site_eV": 0.65, "neighbours_there_Å": "Si 2.21, Si 2.25, O 2.38, O 2.63, Si 2.80", "guest_moves_Å": 2.6, "film's_largest_move_Å": 0.8}, {"top_eV": 1.64, "neighbours_at_the_top_Å": "O 2.21, O 2.39, O 2.65, Si 2.76", "next_site_eV": 1.15, "neighbours_there_Å": "Si 2.23, Si 2.27, O 2.40", "guest_moves_Å": 3.4, "film's_largest_move_Å": 0.7, "lesser_sites_passed": 1}], "film's_bonds_changed_at_the_end": {"made": {"Si–Si": 1}}, "lasting_change_in_the_film_eV": 0.0}}, "cell 2": {"search": "174 pulls and 6 bands met 65 sites and 11 converged saddles, in 7,328 force calls, of which the last 3,992 gained little or nothing.", "barrier_eV": {"r²SCAN": 1.8, "r²SCAN+rVV10": 1.8, "PBEsol": 1.89, "HSE06": 1.69, "DD-PBE0": 1.6}, "r²SCAN": {"lowest_site": {"film's_bonds_changed": {"broken": {"Si–Si": 1}}, "neighbours_Å": "O 2.20, Si 2.21, Si 2.23", "cell's_moment_μB": 0, "film's_strain_energy_eV": 1.69, "atoms_within_3.6_Å_of_the_guest_xyz": "O 1.50 0.88 1.35; Si -2.04 -0.15 -0.85; Si -0.25 -2.19 0.33; O -2.21 1.52 -0.94; Si 2.75 1.15 0.25; Si 1.50 -0.19 2.65; Si -0.33 -1.64 2.65; O 1.08 -2.98 -0.18; O -1.48 -3.11 -0.23; O -2.47 -0.79 -2.31; Si 3.22 -0.54 -1.40"}, "highest_top": {"distance_from_the_lowest_site_Å": 7.9, "film's_bonds_changed_since_then": {"made": {"Si–Si": 1}}, "neighbours_Å": "O 2.34, Si 2.35, O 2.39, O 2.58", "cell's_moment_μB": 0, "highest_filled_level": {"over_the_film's_valence_edge_eV": 0.31, "share_on_the_guest": 0.49}, "film's_strain_energy_eV": 0.61, "atoms_within_3.6_Å_of_the_guest_xyz": "O 2.10 -0.85 -0.60; Si -0.65 -2.03 0.97; O -1.99 -0.97 0.89; O -1.68 1.64 1.06; Si 1.43 -2.31 -0.20; Si 2.49 0.59 -1.21; O 1.38 1.18 -2.21; Si -2.55 0.37 1.60; O 2.73 1.62 0.02; O 1.58 -0.71 3.01; O 0.83 3.42 0.28; Si 0.23 -1.70 3.10; O -0.88 2.44 -2.46"}, "hops": [{"top_eV": 1.2, "neighbours_at_the_top_Å": "Si 2.25, O 2.46, Si 2.59, Si 2.63", "next_site_eV": 0.56, "neighbours_there_Å": "Si 2.21, Si 2.28, O 2.49", "guest_moves_Å": 2.3, "film's_largest_move_Å": 1.2, "lesser_sites_passed": 3}, {"top_eV": 1.05, "neighbours_at_the_top_Å": "Si 2.26, Si 2.26, O 2.44", "next_site_eV": 0.19, "neighbours_there_Å": "Si 2.25, Si 2.26, O 2.47", "guest_moves_Å": 3.0, "film's_largest_move_Å": 0.9, "lesser_sites_passed": 1}, {"top_eV": 1.8, "neighbours_at_the_top_Å": "O 2.34, Si 2.35, O 2.39, O 2.58", "next_site_eV": 0.47, "neighbours_there_Å": "Si 2.20, Si 2.23, O 2.26", "guest_moves_Å": 5.9, "film's_largest_move_Å": 1.1, "lesser_sites_passed": 1}], "film's_bonds_changed_at_the_end": {"broken": {"Si–Si": 1}, "made": {"Si–Si": 1}}, "lasting_change_in_the_film_eV": 0.0}}}, "run_times": ["further relaxations at one charge, in r²SCAN at the searches' cutoff, in our DFT code, 2 runs (111 atoms): 97 to 111 s each on one H100.", "a stretch of the search for hops, in r²SCAN at the searches' cutoff, in our DFT code, 2 runs (111 atoms): 833 to 1,191 s each on one H100.", "bands that could complete a lower chain, in r²SCAN at the searches' cutoff, in our DFT code, 2 runs (111 atoms): 24 to 53 s each on one H100.", "single points in r²SCAN, with the search for lower states, in our DFT code, 6 runs (110 to 111 atoms): 123 to 611 s each on 8 vCPUs (AMD EPYC 9755).", "single points in r²SCAN, then r²SCAN+rVV10, then PBEsol, with the search for lower states, in our DFT code, 5 runs (111 atoms): 161 to 229 s each on 8 vCPUs (AMD EPYC 9755).", "single points in HSE06, then DD-PBE0, with the search for lower states, in our DFT code, 5 runs (111 atoms): 28 to 38 s each on one H100.", "relaxations of the film with the guest taken out, in r²SCAN at the searches' cutoff, in our DFT code, 2 runs (110 atoms): 173 to 278 s each on 4 vCPUs (AMD EPYC 9755)."]}